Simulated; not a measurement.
{"formula": "GdCu2InO4", "space_group": "P-3m1", "property": "magnetic ground state among collinear orders", "method": {"name": "r²SCAN", "program": "dft", "known_error": "On compounds whose moments are Gd's in our tests, it told rightly whether a magnet has a net moment or is an antiferromagnet in 74 of 88, and gave a net moment to 14 of the 68 antiferromagnets. Its competing phases and elements may have used any of our builds. Put on one zero, their energies agreed within 0.13 meV per atom in nine of ten, but about one magnetic run in fifty ended in another state."}, "notes": ["The moments are spins alone, and a site's is that within a sphere whose radius is about 0.4 of its atom's shortest bond.", "r²SCAN binds monovalent Cu in oxides too weakly against divalent Cu and the metal, by about 0.1 eV for each Cu atom in our test against measurement. So it makes Cu₂O unstable against CuO and Cu, though the real one is stable.", "The gap of an oxide of Zn, Cd, In or tetravalent Sn in r²SCAN is often half the real one.", "The nearest spins form triangles, whose three spins can't all be opposed. So a non-collinear order, which this search leaves out, may be lower."], "caution": "Some of these results are doubtful; see the notes after them.", "structure": {"cell": {"a": 3.47, "c": 11.423}, "sites": [["Gd", "1a", 0, 0, 0], ["Cu", "2d", "1/3", "2/3", 0.2548], ["In", "1b", 0, 0, 0.5], ["O", "2d", "1/3", "2/3", 0.0966], ["O", "2d", "1/3", "2/3", 0.4142]], "relaxed_in": "r²SCAN", "starting_structure": "a calculated one from the Open Quantum Materials Database"}, "values": {"magnetic_order": "antiferromagnetic", "kind_of_order_is_decided_in_this_method": true, "net_moment_μB_per_formula_unit": 0.0, "site_moments_μB": {"Gd": [6.84, -6.84]}, "list_of_orders": [{"order": "the ground state's order (spins opposed in 2/3 of the Gd–Gd pairs at 3.47 Å, 2/3 at 6.01 Å and all at 11.42 Å)", "energy_meV_per_magnetic_atom": -5.8}, {"order": "spins opposed in 2/3 of the Gd–Gd pairs at 3.47 Å, 2/3 at 6.01 Å and none at 11.42 Å", "energy_meV_per_magnetic_atom": -5.8}, {"order": "spins opposed in 2/3 of the Gd–Gd pairs at 3.47 Å, 1/3 at 6.01 Å and none at 11.42 Å", "energy_meV_per_magnetic_atom": -5.8}, {"order": "spins opposed in 1/3 of the Gd–Gd pairs at 3.47 Å, 2/3 at 6.01 Å and none at 11.42 Å", "energy_meV_per_magnetic_atom": -3.0}, {"order": "parallel spins", "energy_meV_per_magnetic_atom": 0}]}, "ground_state": {"method": "r²SCAN", "program": "dft", "energy_above_hull_meV_per_atom": 58}, "notes_on_the_results": {"notes": ["By their coarse meshes of k-points, the list's energies can be several meV off.", "Spins are opposed in 2/3 of the Gd–Gd pairs at 3.47 Å. The spins form alternating (011) layers, 2.9 Å apart.", "This is the lowest state found from six collinear starts. The list's distances and energies, per Gd, are from rougher runs with fewer k-points, on the structure relaxed from parallel spins. With the full k-points, and relaxed only where that promised a gain, this state lies 5.8 meV per Gd below parallel spins. Relaxing this order promised next to no gain, so its structure is the one to which the parallel start relaxed. The list leaves out further states, from 0.0 up."]}}